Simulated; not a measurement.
{"what": "The passage of one Mn atom through monolayer 1H-MoSe₂ with a vacancy of one Mo and all its six Se neighbours.", "series": ["Metals through monolayer 1H-MoSe₂ with a vacancy of one Mo and all its six Se neighbours (the metal changes)", "Mn through openings in monolayer 1H-MoSe₂ (the opening changes)"], "method": "Plane-wave PAW DFT in our DFT code, with a smooth cutoff about 480 eV, Gaussian smearing of 0.01 eV, a dipole correction and a search for lower electronic states at each minimum and top. Structures, and every value that names no other method, are from r²SCAN+rVV10 on Γ alone, at its own lattice constant. The values of HSE06+rVV10, rev-vdW-DF2, RPBE are single points at those structures, and not their own minima or saddles. HSE06's rVV10 has our DFT code's own fitted damping. RPBE has no dispersion. Each value under energies includes the change that r²SCAN+rVV10 gave on a Γ-centred 3×3 k-mesh. The periodic cell is neutral, with one guest, and the sheet free-standing, with no substrate, metal film or field. Energies are static, with no zero-point or thermal terms, and with collinear spin and no spin–orbit coupling.", "search": "The learned potential PET-MAD-S 1.6 proposed the structures: it dropped the atom on up to ten spots of each face (or of one, where they're alike) and put it at 16 random places in the sheet, all within 3.9 Å of the defect's middle. The minima and tops given here were then relaxed in r²SCAN+rVV10, with every atom free and the cell fixed, the tops by a climbing elastic band. The atom was also dropped into the widest channel, and straight over the potential's best landing, in r²SCAN+rVV10 itself. The path is the lowest over all those hops, which may be joined through copies by symmetry. Hops that looked far lower than the highest weren't climbed. No path was tried on which the atom stays behind in place of one of the sheet's, so a lower route may exist.", "lab_check": "The barriers are unchecked, as we found no measured one for a metal's passage through a known opening. Against related measurements, mostly on supported sheets or bulk crystals, r²SCAN+rVV10 missed two of our marks. Taking a top under the free atom's energy plus 0.3 eV as passable, it gave 4 of 5 reported outcomes (3 of them inferred with DFT's help), but not the only one that was blocked, Au at bilayer silica. For K on graphene it gave a binding 46% (0.46 eV) stronger, and a height just over 7% lower, than those on graphite, against marks of 25% and 7%. It met our marks on 6 bond lengths in graphene's holes (1.2% off on average; 4 are EXAFS fits of N-doped carbon powders) and on adatoms' sites and magnetism (5 of 6 right, but not Co's site).", "known_errors": "The search can miss a lower path or minimum. A second one, with other random starts and twice the effort, moved 5 of 58 random cases' barriers by over 0.1 eV: one down by 0.4 eV (53%), and four up by 8 to 14%. Another learned potential led DFT to a barrier over 0.1 eV lower in 2 of 27 (by 4 to 5%), and to such a deeper minimum in 1 of 28 (by 7% of its binding). Cells about twice as large moved 10 barriers by 0.05 eV on average (1.5% of their mean, but 45% of the smallest), and their binding energies by up to 7%, though the cases that depend most on the k-mesh weren't among them. In 4 cases VASP, on the same structures, differed by up to 0.02 eV in the barrier (at most 8%) and up to 0.13 eV in the binding energy (29% of that one).", "definitions": "A minimum counts if the guest has pulled none of the sheet's atoms from its place and lies within 4.7 Å of the defect's axis, or else only where no other was found. A landing is the lowest such one that an atom dropped from that side relaxed into, which can lie within the sheet, or at which the proposed paths stopped at over 2.2 Å from the middle on that side, if the way from there has the same top. A barrier is the path's top over that landing, so it leaves out the energy to get away again afterwards. The binding energy is the free atom's and the empty sheet's, less that of the deepest minimum that counts, which needn't lie on the path. A height is over the sheet's middle plane, as that lies about the atom. The solid metal is Mn started in its antiferromagnetic γ form, which in r²SCAN+rVV10 slides to bcc.", "empty_sheet": {"cell": "Mo26Se48", "unstrained_lattice_constant_A": 3.304, "faces_are_alike": true, "widest_straight_channel_radius_to_the_nuclei_A": 3.23, "cell_moment_muB": {"r²SCAN+rVV10": 4.0, "HSE06+rVV10": 4.0, "rev-vdW-DF2": 0.01, "RPBE": 4.0}, "highest_filled_and_lowest_empty_level_from_the_upper_vacuum_eV": {"r²SCAN+rVV10": [-5.34, -5.01], "HSE06+rVV10": [-5.64, -4.82]}, "about": "This is the lowest form that was found from starts near the plain cut. One whose atoms have hopped to other sites could be lower.", "largest_move_as_the_opening_relaxed_A": 0.41}, "free_atom_moment_muB": {"r²SCAN+rVV10": 5.0, "HSE06+rVV10": 5.0, "rev-vdW-DF2": 5.0, "RPBE": 5.0}, "outcome": "A trap lies on the path, out of which the atom has to climb about 0.4 eV in r²SCAN+rVV10, more than the barrier from above. In r²SCAN+rVV10 the opening holds the atom 4.1 eV more tightly than the perfect sheet does, so getting away costs more than passing.", "energies": {"barrier_from_above_eV": {"r²SCAN+rVV10": 0.18, "HSE06+rVV10": 0.22, "rev-vdW-DF2": 0.23, "RPBE": 0.09}, "binding_energy_eV": {"r²SCAN+rVV10": 4.94, "HSE06+rVV10": 4.56, "rev-vdW-DF2": 4.76, "RPBE": 4.44}, "top_over_the_free_atom_eV": {"r²SCAN+rVV10": -4.5, "HSE06+rVV10": -3.97, "rev-vdW-DF2": -4.31, "RPBE": -4.07}, "top_over_the_deepest_minimum_eV": {"r²SCAN+rVV10": 0.45, "HSE06+rVV10": 0.59, "rev-vdW-DF2": 0.44, "RPBE": 0.38}, "deepest_minimum_over_the_solid_metal_eV": {"r²SCAN+rVV10": -1.49}, "top_over_the_solid_metal_eV": {"r²SCAN+rVV10": -1.04}, "deepest_minimum_over_an_adatom_on_the_perfect_sheet_eV": {"r²SCAN+rVV10": -4.06, "HSE06+rVV10": -3.88, "rev-vdW-DF2": -4.14, "RPBE": -4.27}, "top_over_an_adatom_on_the_perfect_sheet_eV": {"r²SCAN+rVV10": -3.61, "HSE06+rVV10": -3.3, "rev-vdW-DF2": -3.7, "RPBE": -3.9}}, "agreement": {"barrier_from_above": "The 4 functionals span 0.14 eV (78% of r²SCAN+rVV10's value), and agree on the sign.", "binding_energy": "The 4 functionals span 0.50 eV (10% of r²SCAN+rVV10's value), and agree on the sign.", "top_over_the_free_atom": "The 4 functionals span 0.53 eV (12% of r²SCAN+rVV10's value), and agree on the sign."}, "landing_from_above": {"height_A": 0.16, "nearest_neighbours_A": {"Se": [2.47], "Mo": [2.81, 2.81]}, "guest_hirshfeld_moment_muB": 4.38, "guest_bader_charge_e": 0.64, "sheet_bonds_opened": ["Mo–Se from 2.65 to 4.35 Å"], "largest_move_of_a_sheet_atom_A": 1.72, "cell_moment_muB": {"r²SCAN+rVV10": 3.0, "HSE06+rVV10": 3.0, "rev-vdW-DF2": 3.0, "RPBE": 3.0}, "highest_filled_and_lowest_empty_level_from_the_upper_vacuum_eV": {"r²SCAN+rVV10": [-5.4, -5.17], "HSE06+rVV10": [-5.66, -5.15]}}, "deepest_minimum": {"height_A": 0.0, "nearest_neighbours_A": {"Mo": [3.06, 3.06, 3.07, 3.07, 3.09, 3.09]}, "guest_hirshfeld_moment_muB": 4.51, "guest_bader_charge_e": 0.53, "largest_move_of_a_sheet_atom_A": 0.24, "cell_moment_muB": {"r²SCAN+rVV10": 1.0, "HSE06+rVV10": 1.0, "rev-vdW-DF2": 1.0, "RPBE": 1.0}, "highest_filled_and_lowest_empty_level_from_the_upper_vacuum_eV": {"r²SCAN+rVV10": [-5.32, -5.19], "HSE06+rVV10": [-5.65, -5.18]}}, "top_of_the_path": {"height_A": -0.21, "nearest_neighbours_A": {"Se": [2.98], "Mo": [3.0, 3.04, 3.05, 3.09, 3.09, 3.17]}, "guest_hirshfeld_moment_muB": 4.53, "guest_bader_charge_e": 0.6, "sheet_bonds_opened": ["Mo–Se from 2.65 to 3.53 Å"], "largest_move_of_a_sheet_atom_A": 0.9, "cell_moment_muB": {"r²SCAN+rVV10": 3.0, "HSE06+rVV10": 3.0, "rev-vdW-DF2": 3.0, "RPBE": 1.0}, "highest_filled_and_lowest_empty_level_from_the_upper_vacuum_eV": {"r²SCAN+rVV10": [-5.4, -5.21], "HSE06+rVV10": [-5.66, -5.24]}, "energy_of_bending_the_sheet_alone_eV": 1.02}, "lower_minimum_with_an_atom_of_the_sheet_out_of_its_place": {"under_the_deepest_that_counts_eV": 0.22, "height_A": -0.22, "from_the_axis_A": 1.13, "nearest_neighbours_A": {"Se": [2.42, 2.56], "Mo": [2.58, 2.64]}, "sheet_bonds_opened": ["Mo–Se from 2.65 to 5.21 Å", "Mo–Se from 2.58 to 3.61 Å"], "sheet_bonds_made": ["Mo–Se from 4.76 to 2.56 Å"]}, "path": {"about": "From above to below, in r²SCAN+rVV10, without the finer mesh. Energies count from the landing from above, and the images' include the smearing's entropy.", "steps": [{"minimum_eV": 0.0, "height_A": 0.16, "nearest_neighbours_A": {"Se": [2.47], "Mo": [2.81, 2.81]}}, {"hop": "climbed", "top_eV": 0.19, "images_height_A": [0.16, 0.2, 0.01, -0.21, -0.17, -0.16], "images_eV": [0.0, 0.17, -0.23, 0.19, 0.07, 0.0], "images_cell_moment_muB": [3.0, 3.0, 3.0, 3.0, 3.0, 3.0], "its_dips_relaxed": [{"minimum_eV": -0.25, "height_A": -0.0, "nearest_neighbours_A": {"Mo": [3.06, 3.06, 3.07, 3.08, 3.08, 3.08]}}]}, {"minimum_eV": 0.0, "height_A": -0.16, "nearest_neighbours_A": {"Se": [2.47], "Mo": [2.81, 2.81]}}], "crosses_this_far_from_the_axis_A": 0.0}, "structures": {"about": "Cartesian positions in Å, from r²SCAN+rVV10, of the guest and of 24 of the sheet's atoms about its way.", "cell": [[14.866, 8.583, 0.0], [-14.866, 8.583, 0.0], [0.0, 0.0, 17.0]], "empty": ["Mo 3.23 -0.29 0.00", "Se 4.89 -0.98 1.68", "Se 4.89 -0.98 -1.68", "Se -2.96 1.71 1.56", "Se -2.96 1.71 -1.56", "Mo -1.33 2.95 0.00", "Se -1.60 4.72 1.68", "Se -1.60 4.72 -1.68", "Mo 1.36 2.97 0.00", "Se 2.98 1.72 1.58", "Se 2.98 1.72 -1.58", "Se 1.60 4.74 1.69", "Se 1.60 4.74 -1.69", "Mo -1.89 -2.66 0.00", "Se 0.00 -3.44 1.58", "Se 0.00 -3.44 -1.58", "Mo 1.86 -2.65 0.00", "Se 3.29 -3.75 1.69", "Se 3.29 -3.75 -1.68", "Se -3.30 -3.76 1.69", "Se -3.30 -3.76 -1.69", "Se -4.89 -0.98 1.68", "Se -4.89 -0.98 -1.68", "Mo -3.22 -0.32 0.00"], "landing_from_above": ["Mn 0.27 -0.16 0.19", "Mo 3.08 -0.12 -0.01", "Se 4.79 -0.91 1.64", "Se 4.79 -0.91 -1.66", "Se -1.48 0.85 1.61", "Se -2.97 1.71 -1.23", "Mo -1.08 2.90 0.13", "Se -1.58 4.70 1.71", "Se -1.56 4.62 -1.64", "Mo 1.37 2.94 0.01", "Se 2.99 1.79 1.65", "Se 2.98 1.80 -1.63", "Se 1.62 4.76 1.69", "Se 1.60 4.75 -1.68", "Mo -1.86 -2.66 0.01", "Se -0.06 -3.49 1.65", "Se -0.06 -3.48 -1.64", "Mo 1.65 -2.61 -0.01", "Se 3.18 -3.70 1.64", "Se 3.18 -3.70 -1.66", "Se -3.31 -3.78 1.69", "Se -3.32 -3.76 -1.68", "Se -4.86 -0.98 1.71", "Se -4.78 -0.96 -1.65", "Mo -3.06 -0.51 0.13"], "deepest_minimum": ["Mn 0.00 -0.03 0.00", "Mo 3.07 -0.17 0.00", "Se 4.81 -0.92 1.64", "Se 4.81 -0.92 -1.64", "Se -3.01 1.73 1.65", "Se -3.01 1.73 -1.65", "Mo -1.40 2.73 0.00", "Se -1.61 4.63 1.64", "Se -1.61 4.63 -1.64", "Mo 1.40 2.73 0.00", "Se 3.01 1.73 1.65", "Se 3.01 1.73 -1.65", "Se 1.61 4.63 1.64", "Se 1.61 4.63 -1.64", "Mo -1.70 -2.57 0.00", "Se 0.00 -3.48 1.63", "Se 0.00 -3.48 -1.63", "Mo 1.69 -2.57 0.00", "Se 3.21 -3.70 1.65", "Se 3.21 -3.70 -1.65", "Se -3.21 -3.70 1.65", "Se -3.21 -3.70 -1.65", "Se -4.81 -0.92 1.64", "Se -4.81 -0.92 -1.64", "Mo -3.07 -0.17 0.00"], "top_of_the_path": ["Mn 0.05 -0.01 -0.21", "Mo 3.08 -0.18 0.00", "Se 4.83 -0.94 1.65", "Se 4.83 -0.95 -1.64", "Se -3.01 1.71 1.64", "Se -3.02 1.70 -1.64", "Mo -1.38 2.72 -0.01", "Se -1.59 4.61 1.63", "Se -1.60 4.61 -1.66", "Mo 1.41 2.70 -0.01", "Se 3.02 1.72 1.65", "Se 3.03 1.72 -1.66", "Se 1.61 4.61 1.63", "Se 1.61 4.61 -1.65", "Mo -1.77 -2.50 0.04", "Se -0.01 -3.45 1.59", "Se -0.01 -2.56 -1.76", "Mo 1.74 -2.48 0.05", "Se 3.24 -3.71 1.68", "Se 3.18 -3.69 -1.61", "Se -3.25 -3.73 1.69", "Se -3.19 -3.71 -1.62", "Se -4.84 -0.95 1.66", "Se -4.83 -0.96 -1.65", "Mo -3.10 -0.23 0.01"]}, "run_times": ["relaxation with r²SCAN+rVV10 in our DFT code (3 atoms): 7 s on 8 vCPUs (AMD EPYC).", "starting structures, relaxed by the learned potential PET-MAD-S 1.6 (74 atoms): 54 s on 4 vCPUs (AMD EPYC).", "r²SCAN+rVV10 relaxations in our DFT code, with searches for lower electronic states, 27 runs (74 to 75 atoms): 668 to 7,237 s each on 16 vCPUs (AMD EPYC, Intel Xeon).", "a search for resting places and paths, by the learned potential PET-MAD-S 1.6 (75 atoms): 153 s on 8 vCPUs (Intel Xeon).", "r²SCAN+rVV10 climbing elastic band in our DFT code, with a search for lower electronic states at its top, 2 runs (75 atoms): 3,089 to 3,491 s each on 16 vCPUs (AMD EPYC, Intel Xeon).", "single points in our DFT code, with searches for lower electronic states, by r²SCAN+rVV10, rev-vdW-DF2, RPBE, 5 runs (1 to 75 atoms): 38 to 5,112 s each on 16 vCPUs (AMD EPYC, Intel Xeon).", "HSE06+rVV10 single point in our DFT code, started from r²SCAN+rVV10's, with searches for lower electronic states, 3 runs (75 atoms): 118 to 250 s each on one H100.", "single points in our DFT code, with searches for lower electronic states, by r²SCAN+rVV10 (74 atoms): 1,660 s on 16 vCPUs (Intel Xeon).", "HSE06+rVV10 single point in our DFT code, started from r²SCAN+rVV10's, with searches for lower electronic states, 2 runs (1 to 74 atoms): 14 to 257 s each on one H200.", "r²SCAN+rVV10 relaxation of the solid metal in our DFT code (2 atoms): 13 s on 8 vCPUs (AMD EPYC)."]}